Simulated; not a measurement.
{"material": "amorphous SiO₂/largely crystalline HfO₂ with an oxide layer of 50% Ge and 50% Y", "family": "dipole layers between amorphous silica and largely crystalline hafnia", "design": {"dopant": "Y", "codopant": "Ge", "share": 50}, "added_cations_1e14_per_cm2": {"Ge": 3.63, "Y": 3.63}, "method": "Learned potentials made this structure. NEP89 quenched the two films, and PET-MAD relaxed them, and then, with every mass set to 25 u, melted the middle of the stack at 5000 K, held it at 3200 K for 4.5 ps, cooled it to 1400 K in 9 ps and then to 100 K, and relaxed it. r²SCAN at 500 eV (PAW, Γ point, dipole correction) then relaxed it for up to 12 steps, towards 0.12 eV/Å. Atoms tagged 0 stayed where the potentials put them, and those tagged 2 moved as one body. The undoped stacks' and crystalline oxides' values were calculated beforehand in the DFT code, with the same PAW files. A threshold shift is the vacuum step of a blank, which is the same stack with a layer of HfO₂, less this stack's.", "check_against_measurements": "This method missed its check: for six elements, differences between mean shifts were 0.32 V off, where 0.25 was allowed and predicting no change gives 0.44. That supports a large change's direction, and not its size. The other quantities are unchecked. No measured shift was compared for Ge. Measured with Y alone, in other stacks: −0.14 V for 0.1 nm of its oxide, and −0.22 V for 0.7 nm (Zheng et al., IEEE Transactions on Electron Devices, 2022).", "limits": "There is no silicon channel, gate metal or fixed charge, and the layer was put at the interface by hand. The potentials have no explicit long-range electrostatics. PET-MAD's energies favour large dipoles more than r²SCAN's do, so it probably exaggerates differences between layers. The slab's free faces can set its gap. The melt's height is fixed by an assumed volume for each oxide, which the added thickness mostly repeats.", "note": "This is one small glass. Its step scatters from glass to glass by 0.6 to 1.2 V, depending on the layer, so only the mean of many is a prediction. A state's shares are as the DFT code divides it among the atoms, and another division would give other shares.", "zero_of_the_shifts": "The blank only adds HfO₂ to HfO₂, which should shift nothing, yet its vacuum step lies 0.26 ± 0.05 V from that of the stack with no layer, for an unknown cause. So the zero of these shifts is unsure by about that much, and those from the blank were mostly more negative than the measured ones. This layer's mean shift is negative from the blank and positive from the stack with no layer, so the calculation doesn't show which way it moves a threshold.", "threshold_shift_of_all_cells_V": {"mean": -0.162, "standard_error": 0.073, "cells": 127, "mean_from_the_stack_with_no_layer": 0.098}, "r2SCAN": {"vacuum_step_hafnia_less_silica_eV": -1.692, "slab_gap_eV": 0.37, "highest_filled_state_shares": {"O": 0.93, "Si": 0.0, "Hf": 0.0, "Ge": 0.06, "Y": 0.0}, "lowest_empty_state_shares": {"O": 0.52, "Si": 0.01, "Hf": 0.05, "Ge": 0.41, "Y": 0.0}, "threshold_shift_V": 0.724, "largest_force_left_eV_per_angstrom": 3.606, "dopants": {"Ge": {"effective_coordination_number": 3.76, "oxygen_bond_angstrom": 1.764, "share_of_its_oxygens_on_Si": 0.36, "share_of_its_oxygens_on_Hf": 0.29}, "Y": {"effective_coordination_number": 5.66, "oxygen_bond_angstrom": 2.286, "share_of_its_oxygens_on_Si": 0.35, "share_of_its_oxygens_on_Hf": 0.65}}, "Si_O_Si_bridges": 43, "oxygens_on_one_Si": 10, "O_O_bonds": 0}, "structure_from_the_learned_potentials": {"cell_angstrom": [10.5, 10.5, 29.0], "elements": "O O O Si O O Si O O Si Si Si O O Si Si O Si O Si O Si Si Si O O Si O Si O O O Si Si O O Si O O Si O O Si O O O O O O O O O O Si O Si Si O O Si O O O O O O O O Si O O O O Hf Hf O O O O O O O O Hf Hf O O Hf O O O Hf O O O O Hf Hf O O O O Hf O Hf O O O Hf O Hf Hf O O O O O Hf Hf Hf O O O Hf Hf O O Hf O Hf O O O Hf O Hf O O O O Hf O Hf O Ge Y O O O O O Ge O Y Y Ge O O Ge O O O Y O O O", "tags": "0110111100111100010000100000110111010111101111010000110011100111100010102121122122212112121111111122221112222122121112211221221112222211211222111111111111111111111111", "positions_angstrom": [[9.99, 1.163, 5.348], [5.265, 10.125, 10.524], [5.683, 5.279, 15.588], [6.334, 0.602, 7.138], [9.83, 8.136, 9.336], [8.551, 1.762, 12.206], [9.766, 0.718, 12.72], [9.687, 9.78, 11.964], [8.33, 4.993, 7.841], [7.31, 4.896, 9.105], [0.358, 2.038, 9.295], [5.372, 7.542, 13.343], [7.297, 8.588, 10.12], [9.915, 4.261, 17.826], [10.016, 8.405, 7.729], [2.273, 7.023, 6.958], [2.165, 5.665, 6.06], [8.624, 2.805, 10.976], [5.89, 4.426, 8.424], [10.462, 2.546, 6.138], [2.137, 4.033, 8.13], [7.879, 7.685, 5.915], [3.001, 4.213, 12.012], [8.198, 4.75, 6.224], [9.816, 9.944, 7.228], [5.176, 10.099, 6.586], [4.969, 8.501, 6.808], [7.59, 0.715, 6.12], [4.749, 10.387, 12.077], [7.737, 6.176, 9.952], [8.616, 7.689, 7.353], [2.981, 2.625, 11.693], [0.416, 4.541, 11.147], [8.554, 7.583, 10.215], [2.608, 6.528, 8.483], [7.454, 3.623, 10.193], [9.007, 10.452, 5.903], [1.527, 1.021, 9.844], [3.24, 4.909, 10.531], [6.086, 9.34, 9.376], [0.742, 1.357, 12.33], [3.49, 7.952, 6.364], [4.295, 5.324, 14.693], [9.399, 4.188, 11.633], [1.547, 8.24, 11.21], [5.58, 1.06, 12.884], [8.546, 9.016, 5.151], [0.836, 3.308, 10.185], [6.987, 0.029, 8.503], [0.841, 7.789, 7.008], [8.214, 6.169, 5.381], [1.482, 3.083, 5.777], [4.019, 4.56, 13.214], [3.643, 3.083, 16.266], [6.249, 7.796, 6.07], [5.566, 3.624, 7.026], [2.197, 5.226, 9.318], [3.159, 0.173, 11.896], [9.356, 1.87, 9.873], [2.477, 4.132, 6.545], [10.492, 2.224, 7.72], [9.572, 0.517, 14.258], [5.839, 6.491, 12.221], [6.787, 7.639, 14.178], [1.441, 4.64, 12.39], [5.664, 2.043, 7.338], [4.088, 3.887, 6.397], [4.992, 8.235, 8.397], [2.089, 1.285, 11.419], [6.736, 4.058, 5.977], [0.747, 5.667, 10.02], [9.41, 3.754, 5.794], [3.419, 0.404, 21.835], [9.044, 0.532, 19.732], [2.006, 5.66, 22.32], [5.111, 0.397, 18.166], [2.207, 9.237, 20.25], [8.627, 2.162, 23.799], [8.629, 9.158, 23.8], [2.209, 5.623, 20.215], [0.891, 0.411, 22.034], [6.142, 3.912, 22.035], [0.57, 9.161, 23.846], [7.794, 7.455, 15.896], [9.923, 0.41, 23.427], [9.859, 2.236, 16.308], [1.945, 4.018, 18.228], [2.007, 9.16, 22.32], [9.999, 2.351, 19.618], [8.628, 5.662, 23.802], [2.538, 10.492, 18.089], [8.763, 4.069, 19.625], [7.496, 2.232, 20.204], [9.418, 8.511, 15.726], [7.492, 5.652, 20.19], [4.724, 9.156, 19.999], [3.699, 7.345, 19.701], [6.208, 2.072, 18.564], [8.671, 7.405, 21.842], [3.377, 9.158, 23.793], [8.671, 0.406, 21.844], [0.569, 2.161, 23.848], [0.983, 9.131, 18.603], [7.606, 6.977, 17.897], [0.889, 5.822, 18.301], [6.143, 0.413, 22.034], [3.418, 3.908, 21.836], [0.89, 3.91, 22.032], [4.671, 7.41, 23.421], [10.019, 5.685, 19.896], [7.259, 9.161, 22.327], [2.006, 2.161, 22.319], [7.437, 9.018, 20.033], [5.817, 2.161, 23.848], [7.326, 3.764, 18.005], [7.67, 0.582, 18.277], [9.974, 9.233, 20.038], [4.67, 0.409, 23.42], [9.923, 3.91, 23.426], [0.59, 2.45, 17.814], [2.265, 2.066, 20.157], [0.892, 7.41, 22.034], [6.144, 7.412, 22.036], [3.353, 3.823, 19.692], [4.671, 3.91, 23.421], [5.818, 5.66, 23.849], [7.125, 1.746, 15.602], [6.183, 9.173, 18.398], [4.62, 5.453, 19.6], [7.258, 2.162, 22.326], [3.376, 2.158, 23.79], [3.378, 5.662, 23.791], [0.571, 5.659, 23.846], [9.923, 7.41, 23.426], [10.188, 7.574, 18.223], [8.792, 7.37, 19.677], [3.42, 7.406, 21.835], [4.798, 2.216, 19.97], [6.986, 9.218, 16.528], [8.668, 3.909, 21.844], [7.258, 5.661, 22.328], [5.817, 9.163, 23.848], [3.652, 0.396, 19.74], [0.87, 6.305, 16.267], [6.076, 2.158, 14.22], [7.639, 5.637, 12.992], [2.239, 7.426, 18.376], [4.549, 2.379, 15.104], [5.006, 7.563, 18.072], [3.228, 4.568, 15.688], [2.374, 2.074, 16.545], [0.558, 7.815, 15.508], [1.369, 9.176, 16.336], [8.364, 3.712, 15.925], [8.766, 0.229, 16.174], [2.888, 10.422, 16.266], [10.371, 0.36, 18.072], [9.187, 7.242, 11.703], [0.173, 8.318, 12.178], [0.615, 7.714, 13.77], [4.558, 3.341, 17.655], [6.99, 3.596, 13.719], [5.851, 5.529, 17.864], [4.17, 6.908, 14.289], [4.903, 9.012, 12.892], [8.52, 5.712, 15.034]]}, "structure_after_r2SCAN": {"cell_angstrom": [10.5, 10.5, 29.0], "elements": "O O O Si O O Si O O Si Si Si O O Si Si O Si O Si O Si Si Si O O Si O Si O O O Si Si O O Si O O Si O O Si O O O O O O O O O O Si O Si Si O O Si O O O O O O O O Si O O O O Hf Hf O O O O O O O O Hf Hf O O Hf O O O Hf O O O O Hf Hf O O O O Hf O Hf O O O Hf O Hf Hf O O O O O Hf Hf Hf O O O Hf Hf O O Hf O Hf O O O Hf O Hf O O O O Hf O Hf O Ge Y O O O O O Ge O Y Y Ge O O Ge O O O Y O O O", "tags": "0110111100111100010000100000110111010111101111010000110011100111100010102121122122212112121111111122221112222122121112211221221112222211211222111111111111111111111111", "positions_angstrom": [[9.99, 1.163, 5.348], [5.105, 10.103, 10.349], [5.237, 5.184, 15.446], [6.334, 0.602, 7.138], [9.798, 8.155, 9.334], [8.493, 1.721, 12.181], [9.708, 0.635, 12.631], [9.748, 9.8, 11.751], [8.33, 4.993, 7.841], [7.31, 4.896, 9.105], [0.231, 1.971, 9.281], [5.115, 7.42, 13.031], [7.237, 8.59, 10.122], [9.033, 4.12, 17.685], [10.016, 8.405, 7.729], [2.273, 7.023, 6.958], [2.165, 5.665, 6.06], [8.551, 2.776, 10.962], [5.89, 4.426, 8.424], [10.462, 2.546, 6.138], [2.137, 4.033, 8.13], [7.879, 7.685, 5.915], [2.926, 4.085, 11.848], [8.198, 4.75, 6.224], [9.816, 9.944, 7.228], [5.176, 10.099, 6.586], [4.969, 8.501, 6.808], [7.59, 0.715, 6.12], [4.55, 10.294, 11.866], [7.724, 6.174, 9.967], [8.616, 7.689, 7.353], [2.904, 2.503, 11.54], [0.353, 4.481, 11.092], [8.514, 7.61, 10.194], [2.608, 6.528, 8.483], [7.382, 3.658, 10.243], [9.007, 10.452, 5.903], [1.347, 0.911, 9.817], [3.2, 4.85, 10.445], [6.053, 9.324, 9.315], [0.666, 1.353, 12.359], [3.49, 7.952, 6.364], [3.972, 5.25, 14.417], [9.343, 4.155, 11.616], [1.583, 8.098, 11.061], [5.405, 1.002, 12.574], [8.546, 9.016, 5.151], [0.734, 3.217, 10.173], [6.987, 0.029, 8.503], [0.841, 7.789, 7.008], [8.214, 6.169, 5.381], [1.482, 3.083, 5.777], [4.003, 4.405, 13.001], [3.12, 2.955, 15.722], [6.249, 7.796, 6.07], [5.566, 3.624, 7.026], [2.149, 5.232, 9.275], [2.962, 0.045, 11.806], [9.199, 1.865, 9.797], [2.477, 4.132, 6.545], [10.492, 2.224, 7.72], [9.439, 0.28, 14.124], [5.605, 6.413, 11.89], [6.516, 7.42, 13.917], [1.407, 4.545, 12.314], [5.664, 2.043, 7.338], [4.088, 3.887, 6.397], [4.992, 8.235, 8.397], [1.938, 1.201, 11.357], [6.736, 4.058, 5.977], [0.675, 5.594, 9.958], [9.41, 3.754, 5.794], [2.302, 0.28, 21.513], [7.805, 0.246, 19.407], [0.889, 5.536, 21.998], [3.725, 0.166, 17.339], [1.16, 9.211, 19.924], [7.51, 2.038, 23.477], [7.512, 9.034, 23.478], [1.145, 5.439, 19.844], [-0.226, 0.287, 21.712], [5.025, 3.788, 21.713], [-0.548, 9.038, 23.524], [7.369, 7.245, 15.689], [8.806, 0.286, 23.104], [9.225, 2.041, 16.217], [1.061, 3.786, 17.832], [0.89, 9.036, 21.998], [8.855, 2.093, 19.376], [7.511, 5.538, 23.48], [1.143, 10.928, 17.95], [7.764, 3.91, 19.382], [6.352, 2.048, 19.864], [8.998, 8.399, 15.491], [6.419, 5.491, 19.831], [3.717, 9.16, 19.519], [2.767, 7.262, 19.385], [5.223, 1.965, 18.144], [7.553, 7.281, 21.52], [2.26, 9.034, 23.471], [7.554, 0.282, 21.521], [-0.548, 2.037, 23.525], [-0.124, 8.993, 18.393], [6.715, 6.869, 17.626], [-0.034, 5.66, 18.056], [5.026, 0.289, 21.712], [2.3, 3.784, 21.514], [-0.228, 3.786, 21.71], [3.553, 7.286, 23.099], [8.994, 5.549, 19.68], [6.142, 9.038, 22.005], [0.888, 2.038, 21.997], [6.403, 8.928, 19.61], [4.7, 2.037, 23.526], [6.453, 3.548, 17.722], [6.41, 0.391, 17.9], [8.936, 9.026, 19.829], [3.553, 0.286, 23.098], [8.806, 3.786, 23.104], [-0.298, 2.216, 17.876], [1.125, 2.063, 19.897], [-0.225, 7.286, 21.711], [5.027, 7.288, 21.714], [2.354, 3.724, 19.39], [3.553, 3.786, 23.098], [4.7, 5.536, 23.526], [6.635, 1.662, 15.247], [5.237, 9.008, 17.852], [3.597, 5.341, 19.287], [6.14, 2.038, 22.004], [2.258, 2.035, 23.468], [2.26, 5.538, 23.469], [-0.547, 5.535, 23.524], [8.806, 7.286, 23.103], [9.229, 7.37, 17.95], [7.794, 7.196, 19.407], [2.302, 7.282, 21.513], [3.698, 1.991, 19.483], [6.328, 8.989, 16.171], [7.551, 3.785, 21.521], [6.141, 5.537, 22.006], [4.7, 9.039, 23.525], [2.553, 0.293, 19.497], [0.314, 6.289, 16.067], [5.706, 2.17, 13.832], [7.416, 5.587, 12.675], [1.249, 7.385, 18.194], [4.159, 2.274, 14.697], [4.055, 7.403, 17.74], [2.738, 4.466, 15.215], [1.919, 1.803, 15.822], [0.156, 7.79, 15.229], [1.107, 9.264, 16.096], [7.778, 3.588, 15.722], [8.104, 0.098, 15.742], [2.205, 10.559, 16.452], [9.122, 0.014, 17.823], [9.137, 7.272, 11.677], [0.211, 8.303, 11.948], [0.634, 7.887, 13.627], [3.785, 3.219, 17.214], [6.684, 3.578, 13.459], [5.053, 5.411, 17.664], [3.884, 6.806, 13.958], [4.765, 8.945, 12.706], [8.135, 5.563, 14.865]]}, "run_times": ["melt and quench of 2 cells with the learned potential PET-MAD, 64 runs (166 atoms): 2,985 to 5,822 s each on 4 vCPUs (AMD EPYC, Intel Xeon).", "r²SCAN relaxation, 128 runs (166 atoms): 103 to 894 s each on 16 vCPUs (AMD EPYC, Intel Xeon).", "HSE06 single point, 4 runs (166 atoms): 470 to 863 s each on 16 vCPUs (AMD EPYC, Intel Xeon)."]}